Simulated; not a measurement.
{"formula": "Y2Ir3CuP4", "space_group": "P-4m2", "property": "Mössbauer parameters", "of": {"nucleus": "193Ir"}, "method": {"name": "r²SCAN", "program": "dft", "known_error": "These runs use's own PAW data, which differ from the ground state's."}, "notes": ["Spin–orbit coupling is left out, which can move the gradients at and beside Ir. In our tests it moved some heavy elements' by next to nothing, and Bi's in Bi₂Se₃ by over half."], "structure": {"cell": {"a": 4.132, "c": 9.419}, "sites": [["Y", "2g", 0, 0.5, 0.255], ["Ir", "1a", 0, 0, 0], ["Ir", "2g", 0, 0.5, 0.6139], ["Cu", "1b", 0.5, 0.5, 0], ["P", "1c", 0.5, 0.5, 0.5], ["P", "1d", 0, 0, 0.5], ["P", "2g", 0, 0.5, 0.8638]], "relaxed_in": "r²SCAN", "starting_structure": "a calculated one from the Alexandria database"}, "values": {"sites": {"Ir1": {"isomer_shift_mm_per_s": -0.65, "quadrupole_splitting_mm_per_s": -2.63, "Vzz_1e21_V_per_m2": -17.0, "asymmetry": 0, "Vzz_axis": "along c"}, "Ir2": {"isomer_shift_mm_per_s": 0.83, "quadrupole_splitting_mm_per_s": -1.19, "Vzz_1e21_V_per_m2": -7.52, "asymmetry": 0.41, "Vzz_axis": "along c (towards a neighbouring P)"}}, "mean_isomer_shift_mm_per_s": 0.34}, "ground_state": {"method": "r²SCAN", "program": "dft", "energy_above_hull_meV_per_atom": 101, "magnetic_order": "none"}, "notes_on_the_results": {"notes": ["The parameters are for atoms at rest. Velocities are for the γ ray of 73 keV. The splitting has the sign of eQVzz, for the ground level's tabulated quadrupole moment Q of +751 mb (Stone, IAEA, INDC(NDS)-0833, 2021). A site's number counts its element's sites in the structure's order.", "By Löwdin's projections in the DFT code, Ir1's d orbitals hold 8.19 electrons, and dxy + dx²−y² − (dxz + dyz)/2 − dz² is −0.02, with z along the axis of Vzz; Ir2's d orbitals hold 8.05 electrons, and dxy + dx²−y² − (dxz + dyz)/2 − dz² is −0.10, with z along the axis of Vzz. These counts move charge from anions to cations, so they compare only between sites with like neighbours, and to about 0.03 electron. A positive imbalance makes Vzz more positive, but uneven p orbitals, which aren't counted, often outweigh it.", "The isomer shift is against Ir metal, from the density at the nucleus by a straight line that is fitted to the measured shifts of 7 sites. So few sites make the known error itself unsure, and five of them are complex ions, which we calculated in salts of our own choice."]}, "run_times": {"this_property": ["r²SCAN single point with electric field gradients (10 atoms, 2,352 k-points): 76 s on 4 vCPUs (Intel Xeon).", "r²SCAN single point with electric field gradients on a coarser k-mesh as a check (10 atoms, 1,152 k-points): 67 s on 4 vCPUs (Intel Xeon).", "r²SCAN single point (10 atoms, 576 k-points): 29 s on 4 vCPUs (AMD EPYC).", "Together these used 11 vCPU-minutes."]}}